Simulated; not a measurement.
{"formula": "GaAlN2", "space_group": "Pmc2_1", "property": "point defect", "of": {"defect": "Fe on Ga's site"}, "method": {"name": "HSE06 supercell at one k-point, with the atoms held where r²SCAN left them after a search in PBEsol, and corrected for its size", "program": "VASP 6.6.1, with our DFT code for the band gap and the permittivities, and pydefect 0.10.1 for the correction", "known_error": "Twelve levels of V to Ni in five semiconductors, none an oxide or halide, lay 0.2 eV too near the valence band on average and up to 0.75."}, "notes": ["Charges from +3 to −3 were calculated, in a supercell of 64 atoms whose images lie 9.8 Å apart. There, at one mean-value k-point, away from Γ, VASP relaxed 32 defect structures with PBEsol, and then, with r²SCAN, the best at each charge that the defect held. A relaxation stops, often at its first step in the second functional, once it is predicted to gain under 4 meV more in the first or 8 meV in the second, and that gain is counted. One that runs out of steps may have up to 50 meV left. The size correction (after Kumagai and Oba) uses a static permittivity of 8.6 to 9.7 by axis.", "Where Fe has a partly filled d or f shell, its levels are less sure, since its structures and spins are r²SCAN's, and a hybrid too can misplace such a shell.", "Only the nearest neighbours are listed, so longer bonds may be left out.", "The remaining notes are on the crystal's structure and ground state.", "The gap in r²SCAN is typically 20 to 30% too narrow, by our tests."], "caution": "Some of these results are doubtful; see the notes after them.", "values": {"host_band_gap_eV": 4.38, "stable_charges": [1, 0, -1], "transition_levels": [{"charges": "+1/0", "above_valence_band_eV": 0.25, "below_conduction_band_eV": 4.12}, {"charges": "0/-1", "above_valence_band_eV": 3.09, "below_conduction_band_eV": 1.29}]}, "structure": {"cell": {"a": 3.145, "b": 5.438, "c": 5.093}, "sites": [["Ga", "2a", 0, 0.1683, 0], ["Al", "2b", 0.5, 0.3342, 0.4995], ["N", "2a", 0, 0.1734, 0.385], ["N", "2b", 0.5, 0.3404, 0.8712]], "relaxed_in": "r²SCAN", "starting_structure": "an ordered model of a disordered alloy, made by putting other elements into a structure from the Materials Project or the Crystallography Open Database and relaxing it with the learned potential PET-OMat"}, "ground_state": {"method": "r²SCAN", "program": "our DFT code", "energy_above_hull_meV_per_atom": 3, "magnetic_order": "none"}, "notes_on_the_results": {"notes": ["VASP then ran HSE06 on five of the defect's structures and on the perfect cell, with the atoms held. Those are the states that were stable in r²SCAN or might become so, and the hybrid hasn't tested any other charge. The valence-band top is the perfect cell's highest level, moved by r²SCAN's step from its k-point to the true top, and the gap of 4.4 eV is HSE06's by our DFT code.", "As the Fermi level rises through the gap, the defect's charge goes from +1 to 0, then −1. (+1/0) lies 0.25 eV above the valence-band top and 4.12 eV below the conduction-band bottom. (0/−1) lies 3.09 eV above the valence-band top and 1.29 eV below the conduction-band bottom.", "Counting from the valence-band top, the study from r²SCAN's energies, in the same gap, has (+2/+1) at 0.24 eV; (+1/0) at 0.80 eV; (0/−1) at 3.48 eV.", "At a charge of −1, with four unpaired electrons and 95% of the atoms' spin on one Fe, it has 4 N at 2.03 to 2.05 Å, where Ga had 4 N at 1.95 Å. At a charge of 0, with five unpaired electrons and 87% of the atoms' spin on one Fe, it has 4 N at 1.97 Å, where Ga had 4 N at 1.95 Å. At a charge of +1, with four unpaired electrons and 87% of the atoms' spin on one Fe, it has 4 N at 1.89 to 1.94 Å, where Ga had 4 N at 1.95 Å.", "HSE06 often makes so wide a gap too narrow, by a few tenths of an eV or, in the widest, by over 2 eV, so levels may lie further from one edge or both than is given, and one just inside the true gap may be missed."]}, "run_times": {"this_property": ["Our DFT code, r²SCAN single point (8 atoms, 108 k-points): 5 s on 4 vCPUs (AMD EPYC).", "Our DFT code, HSE06 single point (8 atoms, 72 k-points): 9 s on 16 vCPUs (AMD EPYC).", "Our DFT code, r²SCAN single point with band energies (8 atoms, 250 k-points, bands at 4 k-points): 7 s on 4 vCPUs (AMD EPYC).", "Our DFT code, r²SCAN DFPT Γ-point phonons, permittivity and Born charges with their ground state (8 atoms, 108 k-points, further k-points of its own for the field's response): 10 s on 16 vCPUs (AMD EPYC).", "pydefect, finite-size charge corrections, 39 runs: 2 to 3 s each on 4 vCPUs, summing to 94 s.", "Its runs, timed or not, include those on the perfect crystal, and the semilocal search for the defect's structures."]}}